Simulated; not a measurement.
{"material": "VSn₂ on ZnO(10-10)", "family": "contacts to zinc oxide and gallium oxide", "design": {"semiconductor": "ZnO", "face": "(10-10)", "contact": "VSn2"}, "name": "VSn₂ on ZnO(10-10)", "semiconductor": "ZnO", "semiconductor_face": "(10-10)", "contact": "VSn2", "contact_structure": "relaxed from COD 1528218", "contact_space_group": "Fddd", "spin": "none, so any magnetic order is left out", "terminating_element": null, "segregated_element": null, "method": "Periodic cells of alternating semiconductor and contact, each with two interfaces and its own orientation of the contact, which takes the strain. The learned potential PET-MAD chose each cell's endings and arrangement. Our DFT code then relaxed all but the semiconductor's middle in r²SCAN (PAW, 480 eV). A barrier joins r²SCAN's Fermi level to the bulk's HSE06 band edges through the electrostatic potential in that middle, with spin–orbit coupling in the valence edge. It and the interface energy are means of the cell's two interfaces. The interface energy is against the bulk semiconductor and the strained contact, whose strain energy is the learned potential's, at the chemical potentials given, which are in the middle of any range that is left free, and against the pure element for any added atoms. That with no reservoir has each cell at the potentials that favour it least, of those that the two crystals allow. A relaxation has settled once its forces are under 0.12 eV/Å and the next step promises under 0.03 eV, or once they are under 0.35 eV/Å and two steps have gained under 0.03 eV.", "check_against_measurements": {"summary": "This method failed its comparison with measurements on such contacts. Against published electron barriers of 28 contacts on ZnO and β-Ga₂O₃, it was 0.57 eV off (root mean square), and 0.28 eV too low on average. The difference between two contacts was 0.75 eV off, which is worse than the 0.25 eV of predicting none, as it makes barriers vary with the metal far more than measured ones do. Compounds and interface energies are unchecked. That comparison came before the search was made to favour stoichiometric faces, and a rerun of most of its cases was still worse than predicting none. The calculated gaps of ZnO and β-Ga₂O₃ are only 2.50 and 4.19 eV, against a measured 3.35 (as quoted in Allen's thesis, University of Canterbury, 2008) and 4.88 (as quoted by Mock et al., Physical Review B 96, 245205, 2017), so hole barriers are probably too low. So these values are this method's, and aren't known to be a real contact's.", "properties": {}}, "notes": ["every interface is clean and at 0 K; the search lets the outer 3 to 4 Å of each crystal mix, which for a reactive metal can take up most or all of the contact, as that may be only 11 Å thick", "the search is short and can miss the lowest arrangement, and the barriers have no image lowering or band bending", "the k-mesh is shifted to leave out the zone's centre, so states at a band's very edge aren't sampled; a negative barrier means that the Fermi level lies in the band, and its size is rough", "VASP supplied the band edges' small steps from the k-mesh to the true extrema, and the spin–orbit shift", "in choosing the cells, any more or less O than a stoichiometric face has was priced at whichever end of the semiconductor's range of chemical potentials favours it least"], "caution": "Some of these results are doubtful; see the notes after them.", "electron_barrier_eV": 0.07, "hole_barrier_eV": 2.43, "hse06_band_gap_eV": 2.5, "interface_energy_J_per_m2": 0.8, "interface_energy_with_no_reservoir_J_per_m2": 0.98, "values_are": "means over the cells", "cells_without_a_result": 0, "barrier_standard_error_eV": 0.19, "barrier_standard_error_is": "from the 0.27 eV by which such a contact's cells usually scatter", "chemical_potentials_against_the_elements_eV": {"Zn": -1.64, "O": -1.64, "V": -0.15, "Sn": -0.08}, "cells": [{"contact_face": "(001)", "contact_strains_percent": [3.2, -5.1], "area_angstrom2": 50.8, "formula": "O51Sn22V13Zn50", "electron_barrier_eV": -0.03, "hole_barrier_eV": 2.52, "interface_energy_J_per_m2": 0.66, "rough_electron_barriers_at_the_semiconductors_upper_and_lower_faces_from_the_field_in_its_middle_eV": [-0.14, 0.09], "k_mesh": [6, 4, 1], "largest_force_eV_per_angstrom": 0.164, "relaxation_settled": true, "thickest_mixed_layer_angstrom": 0.9, "contact_atoms": 35, "contact_atoms_over_3.6_angstrom_from_the_semiconductors": 20, "structure_from_the_learned_potential": {"lattice_angstrom": [[0.0, 5.226, 0.0], [-9.716, 0.0, 0.0], [3.584, -2.498, 37.548]], "species": ["Sn", "Sn", "V", "V", "V", "V", "Sn", "Sn", "Sn", "Sn", "Sn", "Sn", "O", "O", "Zn", "O", "Zn", "Zn", "O", "Zn", "Zn", "Zn", "O", "O", "O", "Zn", "O", "O", "Zn", "Zn", "O", "O", "O", "Zn", "Zn", "Zn", "Zn", "O", "Zn", "O", "Zn", "O", "Zn", "O", "Zn", "O", "Zn", "O", "Zn", "O", "Zn", "O", "Zn", "O", "Zn", "O", "Zn", "O", "Zn", "O", "Zn", "O", "Zn", "O", "Zn", "O", "Zn", "O", "Zn", "O", "Zn", "O", "Zn", "O", "Zn", "O", "Zn", "O", "Zn", "O", "Zn", "O", "Zn", "O", "Zn", "Zn", "Zn", "O", "O", "O", "O", "Zn", "Zn", "Zn", "O", "O", "Zn", "O", "Zn", "O", "Zn", "O", "O", "Zn", "Zn", "O", "O", "Zn", "Zn", "O", "O", "O", "V", "Zn", "V", "Sn", "V", "V", "V", "Sn", "Sn", "Sn", "Sn", "Sn", "Sn", "Sn", "V", "V", "V", "V", "Sn", "Sn", "Sn", "Sn", "Sn", "Sn"], "cartesian_positions_angstrom": [[-4.077, 4.272, -15.704], [-8.884, 1.655, -15.666], [-1.645, 0.37, -14.9], [-4.014, 1.657, -14.827], [-8.882, 4.271, -14.765], [-6.485, 2.982, -14.729], [-1.606, 2.98, -14.272], [-6.451, 0.368, -14.17], [-3.203, 0.351, -12.561], [-0.1, 0.371, -12.542], [-4.744, 3.067, -12.497], [-8.198, 2.793, -12.475], [-8.072, 3.251, -10.354], [-4.887, 3.174, -10.329], [-8.177, 5.218, -10.196], [-1.625, 3.266, -10.231], [-1.613, 5.177, -10.194], [-4.788, 5.173, -10.185], [-6.476, 0.579, -9.439], [-0.06, 2.622, -9.362], [-6.493, 2.563, -9.36], [-3.177, 2.59, -9.361], [-3.234, 0.619, -9.251], [-9.722, 0.653, -9.241], [-6.482, 3.219, -7.53], [-6.48, 5.198, -7.47], [-9.699, 3.236, -7.479], [-3.256, 3.222, -7.481], [-9.721, 5.208, -7.382], [-3.234, 5.194, -7.383], [-4.886, 0.616, -6.544], [-8.069, 0.621, -6.541], [-1.622, 0.633, -6.504], [-1.619, 2.613, -6.544], [-4.865, 2.597, -6.539], [-8.094, 2.602, -6.535], [-4.862, 0.001, -4.652], [-4.86, 3.246, -4.688], [-1.62, -0.005, -4.633], [-1.619, 3.245, -4.681], [-8.094, 0.002, -4.651], [-8.095, 3.248, -4.685], [-6.478, 2.62, -3.74], [-6.478, 0.64, -3.74], [-3.239, 2.62, -3.74], [-3.239, 0.64, -3.74], [0.0, 2.62, -3.74], [0.0, 0.64, -3.74], [-3.239, 0.008, -1.87], [-3.239, 3.253, -1.87], [0.0, 0.008, -1.87], [0.0, 3.253, -1.87], [-6.478, 0.008, -1.87], [-6.478, 3.253, -1.87], [-4.858, 2.62, -0.935], [-4.858, 0.64, -0.935], [-1.619, 2.62, -0.935], [-1.619, 0.64, -0.935], [-8.097, 2.62, -0.935], [-8.097, 0.64, -0.935], [-1.619, 0.008, 0.935], [-1.619, 3.253, 0.935], [-8.097, 0.008, 0.935], [-8.097, 3.253, 0.935], [-4.858, 0.008, 0.935], [-4.858, 3.253, 0.935], [-3.239, 2.62, 1.87], [-3.239, 0.64, 1.87], [0.0, 2.62, 1.87], [0.0, 0.64, 1.87], [-6.478, 2.62, 1.87], [-6.478, 0.64, 1.87], [0.0, 0.008, 3.74], [0.0, 3.253, 3.74], [-6.478, 0.008, 3.74], [-6.478, 3.253, 3.74], [-3.239, 0.008, 3.74], [-3.239, 3.253, 3.74], [-1.613, 2.616, 4.638], [-1.608, 0.643, 4.653], [-8.096, 2.617, 4.667], [-8.099, 0.628, 4.724], [-4.865, 2.621, 4.649], [-4.869, 0.644, 4.661], [-1.532, 5.198, 6.472], [-4.942, 5.213, 6.49], [-8.102, 5.217, 6.581], [-1.564, 3.224, 6.538], [-8.094, 3.232, 6.569], [-4.905, 3.233, 6.554], [-3.228, 0.62, 7.244], [-3.233, 2.58, 7.329], [-9.688, 2.579, 7.494], [-6.503, 2.594, 7.512], [-9.723, 0.593, 7.58], [-6.49, 0.609, 7.568], [-3.194, 5.112, 8.985], [-3.195, 3.174, 9.236], [-0.118, 5.16, 9.429], [-9.674, 3.191, 9.407], [-6.376, 5.191, 9.426], [-6.523, 3.218, 9.437], [-4.658, 0.601, 10.098], [-4.826, 2.56, 10.13], [-1.618, 2.475, 10.149], [-1.808, 0.517, 10.268], [-8.132, 0.602, 10.356], [-8.113, 2.739, 10.506], [-3.365, 0.253, 11.6], [-4.602, 3.041, 12.064], [-1.506, 2.906, 12.103], [-6.191, 0.474, 12.334], [-8.013, 0.564, 12.166], [-0.602, 4.608, 12.755], [-3.056, 3.089, 13.304], [-7.832, 3.13, 13.301], [-5.269, 1.776, 13.365], [-0.489, 1.837, 13.312], [-5.263, 4.391, 13.405], [-2.87, 0.492, 14.257], [-1.244, 3.159, 15.641], [-9.27, 0.567, 15.603], [-6.161, 0.48, 15.72], [-4.543, 3.092, 15.722], [-2.856, 0.451, 17.289], [-7.694, 3.07, 17.411], [-0.366, 4.426, 17.918], [-5.235, 1.821, 18.04], [-7.81, 0.45, 17.975], [-2.962, 3.052, 18.041], [-0.497, 1.795, 18.805], [-5.301, 4.439, 18.886], [-8.586, 4.403, 20.328], [-3.711, 1.757, 20.407], [-2.029, 4.39, 20.358], [-6.897, 1.783, 20.34]]}, "structure_relaxed_in_r2scan": {"lattice_angstrom": [[0.0, 5.226, 0.0], [-9.716, 0.0, 0.0], [3.282, -2.374, 37.551]], "species": ["Sn", "Sn", "V", "V", "V", "V", "Sn", "Sn", "Sn", "Sn", "Sn", "Sn", "O", "O", "Zn", "O", "Zn", "Zn", "O", "Zn", "Zn", "Zn", "O", "O", "O", "Zn", "O", "O", "Zn", "Zn", "O", "O", "O", "Zn", "Zn", "Zn", "Zn", "O", "Zn", "O", "Zn", "O", "Zn", "O", "Zn", "O", "Zn", "O", "Zn", "O", "Zn", "O", "Zn", "O", "Zn", "O", "Zn", "O", "Zn", "O", "Zn", "O", "Zn", "O", "Zn", "O", "Zn", "O", "Zn", "O", "Zn", "O", "Zn", "O", "Zn", "O", "Zn", "O", "Zn", "O", "Zn", "O", "Zn", "O", "Zn", "Zn", "Zn", "O", "O", "O", "O", "Zn", "Zn", "Zn", "O", "O", "Zn", "O", "Zn", "O", "Zn", "O", "O", "Zn", "Zn", "O", "O", "Zn", "Zn", "O", "O", "O", "V", "Zn", "V", "Sn", "V", "V", "V", "Sn", "Sn", "Sn", "Sn", "Sn", "Sn", "Sn", "V", "V", "V", "V", "Sn", "Sn", "Sn", "Sn", "Sn", "Sn"], "cartesian_positions_angstrom": [[-4.048, 4.42, -15.726], [-8.87, 1.803, -15.714], [-1.601, 0.503, -14.908], [-4.02, 1.791, -14.839], [-8.889, 4.427, -14.828], [-6.472, 3.116, -14.709], [-1.6, 3.117, -14.258], [-6.457, 0.5, -14.158], [-3.166, 0.511, -12.557], [-0.048, 0.492, -12.531], [-4.706, 3.238, -12.538], [-8.242, 2.923, -12.532], [-8.073, 3.286, -10.375], [-4.873, 3.219, -10.364], [-8.198, 5.251, -10.208], [-1.62, 3.333, -10.175], [-1.602, 5.248, -10.23], [-4.78, 5.215, -10.188], [-6.482, 0.609, -9.449], [-0.036, 2.671, -9.365], [-6.488, 2.599, -9.414], [-3.188, 2.633, -9.367], [-3.235, 0.66, -9.239], [-9.72, 0.704, -9.214], [-6.478, 3.237, -7.551], [-6.48, 5.219, -7.505], [-9.693, 3.265, -7.456], [-3.261, 3.247, -7.464], [-9.722, 5.234, -7.389], [-3.231, 5.218, -7.398], [-4.892, 0.63, -6.543], [-8.059, 0.638, -6.535], [-1.624, 0.653, -6.491], [-1.618, 2.632, -6.555], [-4.874, 2.611, -6.553], [-8.082, 2.617, -6.55], [-4.862, 0.004, -4.669], [-4.862, 3.248, -4.682], [-1.62, -0.003, -4.643], [-1.619, 3.248, -4.671], [-8.092, 0.005, -4.666], [-8.092, 3.25, -4.678], [-6.478, 2.62, -3.74], [-6.478, 0.64, -3.74], [-3.239, 2.62, -3.74], [-3.239, 0.64, -3.74], [0.0, 2.62, -3.74], [0.0, 0.64, -3.74], [-3.239, 0.008, -1.87], [-3.239, 3.253, -1.87], [0.0, 0.008, -1.87], [0.0, 3.253, -1.87], [-6.478, 0.008, -1.87], [-6.478, 3.253, -1.87], [-4.858, 2.62, -0.935], [-4.858, 0.64, -0.935], [-1.619, 2.62, -0.935], [-1.619, 0.64, -0.935], [-8.097, 2.62, -0.935], [-8.097, 0.64, -0.935], [-1.619, 0.008, 0.935], [-1.619, 3.253, 0.935], [-8.097, 0.008, 0.935], [-8.097, 3.253, 0.935], [-4.858, 0.008, 0.935], [-4.858, 3.253, 0.935], [-3.239, 2.62, 1.87], [-3.239, 0.64, 1.87], [0.0, 2.62, 1.87], [0.0, 0.64, 1.87], [-6.478, 2.62, 1.87], [-6.478, 0.64, 1.87], [0.0, 0.008, 3.74], [0.0, 3.253, 3.74], [-6.478, 0.008, 3.74], [-6.478, 3.253, 3.74], [-3.239, 0.008, 3.74], [-3.239, 3.253, 3.74], [-1.613, 2.618, 4.648], [-1.605, 0.646, 4.639], [-8.093, 2.62, 4.685], [-8.095, 0.63, 4.723], [-4.869, 2.622, 4.662], [-4.874, 0.646, 4.654], [-1.512, 5.221, 6.481], [-4.976, 5.234, 6.507], [-8.072, 5.232, 6.606], [-1.562, 3.246, 6.526], [-8.079, 3.248, 6.569], [-4.932, 3.254, 6.543], [-3.236, 0.65, 7.177], [-3.247, 2.602, 7.305], [-9.681, 2.597, 7.492], [-6.506, 2.617, 7.569], [-9.695, 0.614, 7.566], [-6.488, 0.626, 7.634], [-3.223, 5.145, 8.926], [-3.244, 3.208, 9.187], [-0.025, 5.198, 9.465], [-9.67, 3.22, 9.383], [-6.403, 5.246, 9.572], [-6.527, 3.253, 9.474], [-4.6, 0.627, 10.136], [-4.817, 2.57, 10.155], [-1.634, 2.508, 10.054], [-1.77, 0.547, 10.105], [-8.158, 0.622, 10.494], [-8.139, 2.69, 10.498], [-3.114, 0.194, 11.54], [-4.764, 3.189, 12.097], [-1.928, 2.771, 11.978], [-6.208, 0.643, 12.164], [-8.118, 0.757, 12.419], [-0.679, 4.818, 13.276], [-3.207, 3.373, 13.337], [-8.098, 3.32, 13.26], [-5.654, 1.995, 13.258], [-0.826, 2.117, 13.26], [-5.55, 4.554, 13.292], [-3.236, 0.747, 14.223], [-1.592, 3.366, 15.636], [-9.583, 0.872, 15.665], [-6.482, 0.683, 15.59], [-4.855, 3.313, 15.657], [-3.19, 0.736, 17.164], [-8.035, 3.348, 17.362], [-0.764, 4.648, 17.928], [-5.602, 2.037, 17.97], [-8.01, 0.736, 17.946], [-3.188, 3.346, 18.024], [-0.786, 2.018, 18.82], [-5.57, 4.668, 18.831], [-8.895, 4.654, 20.31], [-4.027, 2.02, 20.36], [-2.321, 4.676, 20.358], [-7.169, 2.046, 20.321]]}}, {"contact_face": "(001)", "contact_strains_percent": [2.2, -4.2], "area_angstrom2": 50.8, "formula": "O48Sn28V12Zn48", "electron_barrier_eV": 0.16, "hole_barrier_eV": 2.34, "interface_energy_J_per_m2": 0.94, "k_mesh": [6, 4, 1], "largest_force_eV_per_angstrom": 0.026, "relaxation_settled": true, "thickest_mixed_layer_angstrom": 0.0, "contact_atoms": 40, "contact_atoms_over_3.6_angstrom_from_the_semiconductors": 32, "structure_from_the_learned_potential": {"lattice_angstrom": [[0.0, 5.226, 0.0], [-9.716, 0.0, 0.0], [0.794, 1.313, 39.091]], "species": ["Sn", "Sn", "V", "V", "V", "V", "Sn", "Sn", "Sn", "Sn", "Sn", "Sn", "O", "O", "Zn", "Zn", "O", "Zn", "O", "Zn", "Zn", "Zn", "O", "O", "O", "Zn", "O", "O", "Zn", "Zn", "O", "O", "O", "Zn", "Zn", "Zn", "Zn", "O", "Zn", "O", "Zn", "O", "Zn", "O", "Zn", "O", "Zn", "O", "Zn", "O", "Zn", "O", "Zn", "O", "Zn", "O", "Zn", "O", "Zn", "O", "Zn", "O", "Zn", "O", "Zn", "O", "Zn", "O", "Zn", "O", "Zn", "O", "Zn", "O", "Zn", "O", "Zn", "O", "Zn", "O", "Zn", "O", "Zn", "O", "Zn", "Zn", "Zn", "O", "O", "O", "Zn", "Zn", "O", "O", "Zn", "O", "O", "O", "Zn", "Zn", "Zn", "O", "Zn", "O", "Zn", "Zn", "O", "O", "Sn", "Sn", "Sn", "Sn", "Sn", "Sn", "V", "V", "V", "V", "Sn", "Sn", "Sn", "Sn", "Sn", "Sn", "Sn", "Sn", "V", "V", "V", "V", "Sn", "Sn", "Sn", "Sn", "Sn", "Sn"], "cartesian_positions_angstrom": [[-6.479, 2.944, -15.717], [-1.618, 0.338, -15.708], [-8.912, 1.668, -14.862], [-4.048, 4.231, -14.844], [-4.046, 1.674, -14.816], [-8.908, 4.226, -14.798], [-6.478, 0.327, -14.233], [-1.619, 2.951, -14.168], [-3.244, 0.359, -12.539], [0.002, 0.367, -12.537], [-5.03, 2.93, -12.464], [-7.94, 2.924, -12.46], [-8.11, 3.228, -10.326], [-4.851, 3.219, -10.326], [-4.785, 5.234, -10.252], [-8.178, 5.241, -10.242], [-1.622, 3.271, -10.251], [-1.622, 5.175, -10.172], [-6.48, 0.589, -9.447], [-6.481, 2.581, -9.37], [-3.173, 2.612, -9.358], [-0.072, 2.614, -9.355], [-3.235, 0.641, -9.242], [-0.014, 0.644, -9.238], [-6.478, 3.225, -7.535], [-6.479, 5.208, -7.491], [-3.252, 3.233, -7.474], [-9.706, 3.233, -7.472], [-3.239, 5.206, -7.386], [-9.721, 5.206, -7.382], [-8.067, 0.623, -6.543], [-4.892, 0.623, -6.544], [-1.622, 0.633, -6.499], [-1.621, 2.612, -6.539], [-4.866, 2.604, -6.542], [-8.091, 2.605, -6.541], [-4.862, 0.003, -4.658], [-4.861, 3.246, -4.686], [-1.62, -0.005, -4.634], [-1.619, 3.245, -4.674], [-8.093, 0.003, -4.657], [-8.094, 3.246, -4.685], [-6.478, 2.62, -3.74], [-6.478, 0.64, -3.74], [-3.239, 2.62, -3.74], [-3.239, 0.64, -3.74], [0.0, 2.62, -3.74], [0.0, 0.64, -3.74], [-3.239, 0.008, -1.87], [-3.239, 3.253, -1.87], [0.0, 0.008, -1.87], [0.0, 3.253, -1.87], [-6.478, 0.008, -1.87], [-6.478, 3.253, -1.87], [-4.858, 2.62, -0.935], [-4.858, 0.64, -0.935], [-1.619, 2.62, -0.935], [-1.619, 0.64, -0.935], [-8.097, 2.62, -0.935], [-8.097, 0.64, -0.935], [-1.619, 0.008, 0.935], [-1.619, 3.253, 0.935], [-8.097, 0.008, 0.935], [-8.097, 3.253, 0.935], [-4.858, 0.008, 0.935], [-4.858, 3.253, 0.935], [-3.239, 2.62, 1.87], [-3.239, 0.64, 1.87], [0.0, 2.62, 1.87], [0.0, 0.64, 1.87], [-6.478, 2.62, 1.87], [-6.478, 0.64, 1.87], [0.0, 0.008, 3.74], [0.0, 3.253, 3.74], [-6.478, 0.008, 3.74], [-6.478, 3.253, 3.74], [-3.239, 0.008, 3.74], [-3.239, 3.253, 3.74], [-1.623, 2.618, 4.66], [-1.622, 0.635, 4.685], [-8.097, 2.61, 4.635], [-8.097, 0.634, 4.673], [-4.854, 2.618, 4.659], [-4.856, 0.636, 4.684], [-4.852, 5.222, 6.541], [-1.626, 5.222, 6.542], [-8.098, 5.23, 6.538], [-8.096, 3.251, 6.498], [-4.824, 3.241, 6.544], [-1.649, 3.24, 6.545], [-6.479, 2.601, 7.384], [-9.711, 2.6, 7.389], [-6.466, 0.627, 7.469], [-0.012, 0.626, 7.473], [-3.236, 2.602, 7.493], [-3.239, 0.618, 7.533], [-6.483, 3.266, 9.238], [-9.703, 3.263, 9.244], [-6.549, 5.238, 9.352], [-9.646, 5.234, 9.356], [-3.24, 5.204, 9.37], [-3.234, 3.212, 9.448], [-8.091, 2.576, 10.181], [-8.097, 0.671, 10.249], [-4.933, 2.639, 10.243], [-1.539, 2.632, 10.248], [-4.872, 0.625, 10.322], [-1.61, 0.617, 10.324], [-4.706, 0.326, 12.453], [-1.8, 0.33, 12.458], [-6.488, 2.993, 12.534], [-0.009, 2.987, 12.536], [-8.111, 0.347, 14.159], [-3.254, 2.948, 14.222], [-5.681, 1.616, 14.791], [-0.821, 4.294, 14.811], [-0.825, 1.627, 14.838], [-5.688, 4.297, 14.859], [-8.108, 2.96, 15.706], [-3.253, 0.341, 15.714], [-1.628, 2.962, 17.206], [-6.499, 0.35, 17.211], [-0.007, 0.34, 17.211], [-4.878, 2.948, 17.208], [-8.11, 2.954, 18.75], [-3.25, 0.344, 18.755], [-8.111, 0.341, 19.502], [-3.254, 2.956, 19.496], [-0.826, 4.261, 19.585], [-5.683, 1.646, 19.586], [-0.823, 1.65, 20.334], [-5.682, 4.26, 20.329], [-7.306, 1.642, 21.874], [-2.437, 4.258, 21.871], [-8.927, 4.268, 21.874], [-4.058, 1.657, 21.875]]}, "structure_relaxed_in_r2scan": {"lattice_angstrom": [[0.0, 5.226, 0.0], [-9.716, 0.0, 0.0], [0.799, 1.288, 39.168]], "species": ["Sn", "Sn", "V", "V", "V", "V", "Sn", "Sn", "Sn", "Sn", "Sn", "Sn", "O", "O", "Zn", "Zn", "O", "Zn", "O", "Zn", "Zn", "Zn", "O", "O", "O", "Zn", "O", "O", "Zn", "Zn", "O", "O", "O", "Zn", "Zn", "Zn", "Zn", "O", "Zn", "O", "Zn", "O", "Zn", "O", "Zn", "O", "Zn", "O", "Zn", "O", "Zn", "O", "Zn", "O", "Zn", "O", "Zn", "O", "Zn", "O", "Zn", "O", "Zn", "O", "Zn", "O", "Zn", "O", "Zn", "O", "Zn", "O", "Zn", "O", "Zn", "O", "Zn", "O", "Zn", "O", "Zn", "O", "Zn", "O", "Zn", "Zn", "Zn", "O", "O", "O", "Zn", "Zn", "O", "O", "Zn", "O", "O", "O", "Zn", "Zn", "Zn", "O", "Zn", "O", "Zn", "Zn", "O", "O", "Sn", "Sn", "Sn", "Sn", "Sn", "Sn", "V", "V", "V", "V", "Sn", "Sn", "Sn", "Sn", "Sn", "Sn", "Sn", "Sn", "V", "V", "V", "V", "Sn", "Sn", "Sn", "Sn", "Sn", "Sn"], "cartesian_positions_angstrom": [[-6.482, 3.002, -15.738], [-1.62, 0.4, -15.694], [-8.92, 1.708, -14.895], [-4.044, 4.323, -14.882], [-4.037, 1.71, -14.846], [-8.92, 4.304, -14.827], [-6.483, 0.379, -14.199], [-1.623, 3.008, -14.12], [-3.256, 0.424, -12.544], [0.009, 0.424, -12.545], [-5.034, 2.986, -12.499], [-7.937, 2.965, -12.494], [-8.112, 3.258, -10.346], [-4.845, 3.243, -10.35], [-4.767, 5.265, -10.263], [-8.187, 5.276, -10.261], [-1.62, 3.295, -10.219], [-1.619, 5.204, -10.187], [-6.476, 0.608, -9.45], [-6.479, 2.605, -9.407], [-3.188, 2.634, -9.362], [-0.05, 2.637, -9.362], [-3.221, 0.663, -9.227], [-0.018, 0.666, -9.225], [-6.478, 3.234, -7.546], [-6.477, 5.219, -7.521], [-3.256, 3.246, -7.461], [-9.7, 3.246, -7.459], [-3.235, 5.217, -7.393], [-9.72, 5.218, -7.393], [-8.06, 0.63, -6.542], [-4.895, 0.63, -6.542], [-1.62, 0.644, -6.489], [-1.62, 2.62, -6.548], [-4.872, 2.609, -6.552], [-8.083, 2.61, -6.552], [-4.863, 0.004, -4.669], [-4.862, 3.248, -4.682], [-1.619, -0.005, -4.641], [-1.62, 3.246, -4.669], [-8.092, 0.004, -4.669], [-8.093, 3.248, -4.682], [-6.478, 2.62, -3.74], [-6.478, 0.64, -3.74], [-3.239, 2.62, -3.74], [-3.239, 0.64, -3.74], [0.0, 2.62, -3.74], [0.0, 0.64, -3.74], [-3.239, 0.008, -1.87], [-3.239, 3.253, -1.87], [0.0, 0.008, -1.87], [0.0, 3.253, -1.87], [-6.478, 0.008, -1.87], [-6.478, 3.253, -1.87], [-4.858, 2.62, -0.935], [-4.858, 0.64, -0.935], [-1.619, 2.62, -0.935], [-1.619, 0.64, -0.935], [-8.097, 2.62, -0.935], [-8.097, 0.64, -0.935], [-1.619, 0.008, 0.935], [-1.619, 3.253, 0.935], [-8.097, 0.008, 0.935], [-8.097, 3.253, 0.935], [-4.858, 0.008, 0.935], [-4.858, 3.253, 0.935], [-3.239, 2.62, 1.87], [-3.239, 0.64, 1.87], [0.0, 2.62, 1.87], [0.0, 0.64, 1.87], [-6.478, 2.62, 1.87], [-6.478, 0.64, 1.87], [0.0, 0.008, 3.74], [0.0, 3.253, 3.74], [-6.478, 0.008, 3.74], [-6.478, 3.253, 3.74], [-3.239, 0.008, 3.74], [-3.239, 3.253, 3.74], [-1.624, 2.616, 4.668], [-1.624, 0.634, 4.682], [-8.097, 2.607, 4.64], [-8.097, 0.633, 4.668], [-4.853, 2.616, 4.668], [-4.854, 0.635, 4.681], [-4.845, 5.22, 6.551], [-1.634, 5.22, 6.551], [-8.099, 5.23, 6.547], [-8.098, 3.254, 6.488], [-4.822, 3.241, 6.542], [-1.657, 3.24, 6.542], [-6.482, 2.602, 7.391], [-9.713, 2.602, 7.392], [-6.463, 0.631, 7.457], [-0.018, 0.63, 7.461], [-3.239, 2.603, 7.52], [-3.24, 0.618, 7.545], [-6.497, 3.274, 9.224], [-9.7, 3.271, 9.226], [-6.531, 5.245, 9.358], [-9.668, 5.242, 9.362], [-3.242, 5.213, 9.405], [-3.238, 3.215, 9.449], [-8.098, 2.587, 10.186], [-8.099, 0.677, 10.218], [-4.949, 2.658, 10.259], [-1.529, 2.647, 10.262], [-4.876, 0.64, 10.341], [-1.61, 0.623, 10.351], [-4.708, 0.343, 12.489], [-1.804, 0.364, 12.5], [-6.475, 3.026, 12.542], [-0.024, 3.025, 12.543], [-8.109, 0.386, 14.117], [-3.25, 2.982, 14.193], [-5.69, 1.682, 14.825], [-0.807, 4.314, 14.84], [-0.812, 1.698, 14.877], [-5.69, 4.308, 14.892], [-8.109, 3.0, 15.69], [-3.25, 0.377, 15.734], [-1.63, 3.003, 17.242], [-6.5, 0.385, 17.226], [0.001, 0.378, 17.223], [-4.877, 2.987, 17.241], [-8.11, 2.992, 18.786], [-3.255, 0.382, 18.758], [-8.112, 0.376, 19.522], [-3.253, 2.997, 19.522], [-0.825, 4.307, 19.642], [-5.683, 1.679, 19.64], [-0.826, 1.691, 20.377], [-5.683, 4.295, 20.402], [-7.304, 1.676, 21.923], [-2.433, 4.294, 21.94], [-8.934, 4.303, 21.938], [-4.056, 1.69, 21.919]]}}], "notes_on_the_results": {"notes": ["at electron barriers under 0.37 eV the Fermi level is inside r²SCAN's own conduction band, whose electrons may hold the barrier up", "the search could add or remove atoms at the chemical potentials given, as if from a reservoir, and the interface energy includes what that gained; had the two crystals been their only source, with pure elements left over, the same cells would give 0.98 J/m², or less if those elements reacted in turn"]}, "run_times": ["structure search with the learned potential PET-MAD, 2 runs (136 atoms): 495 to 876 s each on 16 vCPUs (AMD EPYC).", "r²SCAN relaxation in our DFT code, 2 runs (136 atoms): 232 to 944 s each on 16 vCPUs (AMD EPYC, Intel Xeon).", "r²SCAN single point in our DFT code (136 atoms): 694 s on 16 vCPUs (AMD EPYC).", "r²SCAN single point in our DFT code (136 atoms): 233 s on 16 vCPUs (AMD EPYC)."]}